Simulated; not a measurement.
{"formula": "HfPtZn2", "space_group": "Cmcm", "property": "optical response and colour of a metal", "method": {"name": "r²SCAN", "program": "dft", "known_error": "In our tests on 21 metals, its reflectance near 633 nm missed the measured one by 4 percentage points in the median, but by 19 to 28 in copper, TiN and AuAl₂, and in an earlier test by 38 in VN."}, "notes": ["The spectrum is that of independent particles, without local fields or spin–orbit coupling. The free electrons' damping isn't calculated, but taken as 0.1 eV. The transitions between bands are smeared by 0.1 eV, and their lifetimes, which would smooth peaks and dips, are left out.", "A reflectance is a flat surface's at normal incidence, and the colour is that of its mirror reflection in daylight. They and ε are means over polarisations. The film is free-standing and has that mean ε, and the sunlight is AM1.5G. The sphere is far smaller than the wavelength, and a value for a range is a mean over photon energy.", "The lowest plasmon is taken as the first energy at which ε₁ rises through zero with an ε₂ under 2, or under 5 if that zero is sharp. The strongest peak of energy loss can lie far higher. Over 8 eV ε₁ often grazes zero, so the plasmon can be many eV wide, and another zero could have counted. Its energy hasn't been tested against measurement."], "values": {"unscreened_plasma_energy_of_free_electrons_eV": 4.15, "least_unscreened_plasma_energy_over_polarisations_eV": 3.52, "polarisation_of_plasmon_and_onset": "along b", "lowest_plasmon_eV": 14.51, "interband_onset_eV": null, "reflectance_percent": {"450 nm": 49, "550 nm": 55, "633 nm": 61, "650 nm": 61}, "permittivity_at_633_nm": {"ε1": -6.1, "ε2": 22}, "interband_ε2": {"0.5 eV": 47, "0.75 eV": 47, "1 eV": 43, "1.25 eV": 37, "1.5 eV": 29, "2 eV": 20, "3 eV": 11, "5 eV": 12}, "plasmonic_quality_−ε1/ε2_at_633_nm": 0.28, "colour_CIELAB": {"L*": 80, "a*": 3, "b*": 7, "C*": 7}, "sunlight_absorbed_by_an_opaque_piece_percent": 40, "daylight_through_a_10_nm_film_percent": 26, "width_of_hyperbolic_range_eV": 0.0, "absorption_of_a_small_sphere_in_water_um2_per_um3": {"400 to 700 nm": 18, "700 to 1350 nm": 4.5}, "mean_interband_ε2_from_800_to_2500_nm": 40}, "structure": {"cell": {"a": 5.569, "b": 11.038, "c": 4.213}, "sites": [["Hf", "4c", 0, 0.2084, 0.25], ["Pt", "4c", 0, 0.6404, 0.25], ["Zn", "8g", 0.234, 0.9377, 0.25]], "relaxed_in": "r²SCAN", "starting_structure": "a calculated one from the Open Quantum Materials Database"}, "ground_state": {"method": "r²SCAN", "program": "dft", "energy_above_hull_meV_per_atom": 18, "magnetic_order": "none"}, "notes_on_the_results": {"notes": ["The free electrons' plasma energy is 4.15 eV (3.5 along a, 4.6 along b and 4.3 along c). The plasmon is given for light polarised along b, where the crystal conducts best. That polarisation's ε₁ first rises through zero at 3.99 eV, but with an ε₂ of 7.5 that is too damped to count as a plasmon. The lowest zero that is sharp, or has little loss, is the plasmon at 14.51 eV.", "Up to 8 eV, the mean ε₂ of the transitions between bands has a local peak of 13 at 5.1 eV. For light polarised along b, the ε₂ of the transitions between bands is already over 1 at 0.3 eV, the lowest energy that is looked at, so no onset is given. A clear window, in which it stays under 1 just above the plasmon, is looked for only where the plasmon lies under 5 eV.", "At 633 nm, by axis, ε is −8.7 + 20i along a, −11 + 23i along b and 1.3 + 22i along c. Depending on the polarisation, it reflects 63% along a, 66% along b and 55% along c, a contrast of 12 points by the unrounded values.", "Between 0.5 and 5 eV, a small sphere of it in water absorbs with its most prominent peak at 3.15 eV, where its cross-section for each volume is 35 μm² per μm³ and ε is −0.89 + 5.6i for the polarisation that absorbs most. The sphere's plasmon needs ε₁ near −3.5 and a small ε₂.", "From 2.62 eV to 3.99 eV, ε₁ is negative for one polarisation and positive for another, and that is the widest of several such stretches. But to count as hyperbolic it has to be larger in size than ε₂ in both, and no such range is 0.05 eV wide. Within that stretch it comes nearest at 3.52 eV, where ε is 3.4 + 5.8i along a, −2.8 + 9.4i along b and 2.6 + 11i along c."]}, "run_times": {"this_property": ["r²SCAN single point with independent-particle optics (8 atoms, 480 k-points, 60 empty bands, k·p interpolation between the k-points): 30 min on 4 vCPUs (AMD EPYC)."]}}